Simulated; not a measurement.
{"material": "amorphous Tm₁O₁.₀₉N₀.₂₇ on Si", "family": "amorphous insulators on silicon, germanium and other cubic channels", "design": {"channel": "Si", "host": "Tm", "guest": null, "share": 0.3, "nitrogen": 0.2}, "what": "band alignment of amorphous Tm₁O₁.₀₉N₀.₂₇ and Si(001), as the mean of 10 stacks", "method": "A stack is periodic, with two abrupt interfaces on Si(001), and has no native oxide, interlayer, hydrogen or fixed charge. The insulator has just enough extra anions to take the electrons of the faces' cut bonds. The insulator was melted and quenched between the faces by the learned potential PET-MAD, with every mass set to 25 u, under restraints that keep the channel whole, its back bonds free of anions, the anions apart and the film unpolarised. Then r²SCAN relaxed it for up to about eight steps at one k-point, with the channel's inner planes held, and lined up the two sides by the potentials at their atoms. The insulator's edges are medians over 6 cells of the glass alone, which PET-MAD quenched and r²SCAN relaxed. They are from PBE0 with 1/ε∞ of exact exchange, in one snapshot of PET-MAD's zero-point and 300 K vibrations. The channel's edges are HSE06's at r²SCAN's lattice, with the valence edge raised as spin–orbit coupling raises r²SCAN's. The code is our DFT code, but for the channel's lattice and spin–orbit shift and the glass's ε∞, which are VASP's. The optical permittivity is from r²SCAN in VASP.", "check_against_measurements": {"summary": "This method failed its check, against internal photoemission from one group on 12 channels and photoemission from seven groups on silicon. Between channels, a change in the insulator's conduction edge over the channel's valence edge was 0.68 eV off (root mean square), where 0.5 was allowed and predicting no change gives 0.70. A change of insulator was 0.69 eV off for electrons, against 0.64, and 0.87 for holes, against 0.92. Without silica, both were about twice as far off as predicting no change. Against internal photoemission, the conduction edges of insulators other than silica lay 0.5 eV too low on silicon, on average, and 0.5 eV too high on germanium. Barriers for holes were 0.7 eV too high on average, and Al₂O₃'s and HfO₂'s on silicon 0.9 to 2.3 eV too high. Nine of the alloy channels weren't compared, SiGe among them. The channel's gap, which the barrier for electrons subtracts, is unchecked, as are the density, the permittivity and the bonds.", "properties": {}}, "known_limit": "Where our DFT code holds a lanthanide's 4f shell in the core, it uses pslibrary's PAW files with an added f projector. That projector was set by agreement with VASP, so a repeat in VASP isn't wholly independent.", "caveats": ["The potential feels no long-range field, and it sets where the ions near the interface end up, and so the interface's dipole. Melting eight pairs again in r²SCAN moved their mean barriers by up to 0.7 eV, and the standard errors leave that out.", "A stack has a gap if r²SCAN gives it over 0.3 eV at its one k-point. The others are averaged in, and the mean is unsound if they are the majority.", "The learned potential treated Tm as Lu. DFT has Tm with its 4f shell in the core, so the edges leave out any 4f levels.", "By our own rule, a cell is partly crystallised if its cations' strongest Bragg peak is over half a perfect crystal's. Glassy ones have 0.15 to 0.4 of it, and some lie between.", "The hybrid's gaps of these glasses can miss those of real films by about 2 eV either way. Silica's is 9.9 eV against a measured 8.9 (Afanas'ev and Stesmans, 2000)."], "percent_of_stacks_with_a_gap": 70.0, "channel_gap_ev": 1.117, "values": {"electron_barrier_ev": 1.299, "hole_barrier_ev": 1.587, "insulator_gap_ev": 4.003, "density_g_cm3": 9.029, "optical_permittivity": 4.261}, "standard_errors_of_sampling": {"electron_barrier_ev": 0.16, "hole_barrier_ev": 0.137, "insulator_gap_ev": 0.142, "density_g_cm3": 0.127, "optical_permittivity": 0.066}, "standard_deviation_between_stacks_ev": 0.358, "with_the_glass_edges_from": {"r2scan": {"electron_barrier_ev": 0.748, "hole_barrier_ev": 0.914}, "hse06": {"electron_barrier_ev": 1.042, "hole_barrier_ev": 1.388}, "dielectric_dependent_pbe0_at_rest": {"electron_barrier_ev": 1.366, "hole_barrier_ev": 1.709}}, "partly_crystallised_but_counted_with_the_rest": {"stacks": "1 of 10", "cells_of_the_glass": "0 of 6"}, "definitions": "The barrier for holes is the channel's valence edge less the insulator's, and that for electrons is the insulator's conduction edge less the channel's. By our own rule, the glass's valence edge passes over one filled level for every 20 anions, which in oxides usually puts it 0.2 to 0.7 eV under the highest, and with nitrogen can put it further. Its conduction edge passes over up to as many empty levels that are spread over fewer than ten atoms.", "run_times": ["r²SCAN and HSE06 on the channel's crystal in our DFT code (8 atoms): 26 s on 16 vCPUs (Intel Xeon).", "melt, quench and vibrations of the glass with PET-MAD, 6 runs (97 atoms): 1,436 to 1,879 s each on 4 vCPUs (AMD EPYC, Intel Xeon).", "r²SCAN relaxation of the glass in our DFT code, 6 runs (97 atoms): 157 to 690 s each on 16 vCPUs (AMD EPYC, Intel Xeon).", "levels of the glass in our DFT code, once with HSE06 and twice with dielectric-dependent PBE0, 6 runs (97 atoms): 220 to 539 s each on 16 vCPUs (AMD EPYC, Intel Xeon).", "melt and quench of the insulator on the channel with PET-MAD, 10 runs (216 atoms): 531 to 3,846 s each on 16 vCPUs (AMD EPYC, Intel Xeon).", "r²SCAN relaxation of the stack in our DFT code, 10 runs (216 atoms): 130 to 386 s each on 16 vCPUs (AMD EPYC, Intel Xeon)."]}